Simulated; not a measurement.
{"formula": "Sc2TiO5", "space_group": "Cmc2_1", "property": "Seebeck coefficient against doping and temperature", "of": {"carriers": "holes"}, "method": {"name": "Boltzmann equation at a constant relaxation time, on r²SCAN's bands with spin–orbit coupling", "program": "The DFT code and BoltzTraP2 26.3.1", "known_error": "In our only tests with gaps over 1 eV in r²SCAN, on three oxides and TiCoSb, whose gaps reach 2.2 eV, it fell short of all 14 measured coefficients, typically by a third. Our checks add no k-points between the lines that a note describes, so a value can occasionally be off by several times what they show, above all where many bands cross near an edge, as in a supercell."}, "notes": ["Each mass is that of one parabolic band with as many holes and the same conductivity or Seebeck coefficient.", "The values without an axis are for grains of all orientations side by side.", "While one sign of carrier conducts, the coefficient depends on how the relaxation time changes with energy, and not on its length. The second set of values has scattering in proportion to the density of states, which in doped crystals missed measurements by more, nearly always falling short, and sometimes had the wrong sign.", "Doping only moves the Fermi level in the static crystal's bands, which is crude at 10²¹ per cm³. Phonon drag and polarons are left out, and whether the crystal can be so doped or so heated isn't calculated.", "The remaining notes are on the crystal's structure and ground state.", "In a wide-gap oxide of Ti, V, Nb, Ta, Mo or W, the gap in r²SCAN is typically 0 to 15% below the measured edge of absorption, by our tests."], "caution": "Some of these results are doubtful; see the notes after them.", "values": {"net_doping_per_cm3": [1e+18, 1e+19, 1e+20, 1e+21], "seebeck_coefficient_microvolt_per_K": {"300 K": [628, 431, 243, 101], "600 K": [752, 554, 359, 182], "900 K": [819, 620, 423, 234]}, "seebeck_coefficient_with_scattering_by_density_of_states_microvolt_per_K": {"300 K": [542, 345, 156, 27], "600 K": [656, 458, 262, 89], "900 K": [728, 529, 332, 145]}, "seebeck_coefficient_by_axis_microvolt_per_K": {"a": {"300 K": [643, 446, 266, 150], "600 K": [809, 611, 416, 237], "900 K": [870, 671, 473, 280]}, "b": {"300 K": [662, 465, 277, 135], "600 K": [802, 604, 408, 226], "900 K": [856, 657, 459, 266]}, "c": {"300 K": [620, 423, 235, 83], "600 K": [727, 529, 333, 151], "900 K": [789, 590, 393, 203]}}, "conductivity_over_relaxation_time_1e18_per_ohm_m_s": {"300 K": [0.016, 0.16, 1.5, 11], "600 K": [0.01, 0.1, 0.99, 8.4], "900 K": [0.0071, 0.071, 0.7, 6.4]}, "conductivity_over_relaxation_time_by_axis_1e18_per_ohm_m_s": {"a": {"300 K": [0.0052, 0.052, 0.49, 4.5], "600 K": [0.0046, 0.046, 0.46, 4.5], "900 K": [0.0042, 0.042, 0.42, 4.1]}, "b": {"300 K": [0.0058, 0.058, 0.58, 5.4], "600 K": [0.0053, 0.052, 0.52, 5.1], "900 K": [0.0045, 0.045, 0.45, 4.4]}, "c": {"300 K": [0.037, 0.37, 3.5, 23], "600 K": [0.021, 0.21, 2.0, 16], "900 K": [0.013, 0.13, 1.2, 11]}}, "fermi_level_below_the_valence_band_top_eV": {"300 K": [-0.12, -0.06, 0.0, 0.1], "600 K": [-0.32, -0.2, -0.08, 0.05], "900 K": [-0.56, -0.38, -0.2, -0.01]}, "conductivity_mass_in_electron_masses": {"300 K": [1.8, 1.8, 1.9, 2.5], "600 K": [2.8, 2.8, 2.8, 3.4], "900 K": [4.0, 4.0, 4.0, 4.4]}, "seebeck_mass_in_electron_masses": {"300 K": [2.8, 2.9, 3.0, 3.6], "600 K": [3.7, 3.7, 3.8, 4.1], "900 K": [4.1, 4.1, 4.2, 4.3]}, "highest_power_factor_over_relaxation_time_1e10_W_per_m_K2_s": {"300 K": 12, "600 K": 28, "900 K": 35}, "doping_at_that_power_factor_per_cm3": {"300 K": 5e+20, "600 K": 1e+21, "900 K": 1e+21}, "seebeck_coefficient_at_that_power_factor_microvolt_per_K": {"300 K": 137, "600 K": 182, "900 K": 234}, "gap_of_these_bands_eV": 3.72}, "structure": {"cell": {"a": 3.844, "b": 10.14, "c": 10.243}, "sites": [["Sc", "4a", 0, 0.1372, 0], ["Sc", "4a", 0, 0.1943, 0.3129], ["Ti", "4a", 0, 0.1331, 0.6226], ["O", "4a", 0, 0.037, 0.1824], ["O", "4a", 0, 0.054, 0.4551], ["O", "4a", 0, 0.2289, 0.805], ["O", "4a", 0, 0.3008, 0.4958], ["O", "4a", 0, 0.3148, 0.1332]], "relaxed_in": "r²SCAN", "starting_structure": "a calculated one from the Materials Project"}, "ground_state": {"method": "r²SCAN", "program": "dft", "energy_above_hull_meV_per_atom": 0, "magnetic_order": "none"}, "notes_on_the_results": {"notes": ["The bands have a gap of 3.72 eV, against a gap of 3.72 eV without spin–orbit coupling.", "Within 0.3 eV of their top, the valence bands have maxima at Γ (one valley), at a point near k = (0.27, 0.01, 0.5) (2 valleys, 0.17 eV lower), at the zone-boundary point k = (0.5, 0.5, 0) (2 valleys, 0.22 eV lower), at a point near k = (0.25, 0.01, 0) (2 valleys, 0.24 eV lower) and further off at other points. Here k is in the reciprocal axes of the conventional cell. Valleys with a barrier of under 15 meV between them count as one. Where two bands cross, the interpolation can make the crossing look like a valley.", "The sums count the calculated bands' states within 1.2 eV of the band edges, with BoltzTraP2's limit on the Fermi function's argument (fd._FD_XMAX) set to 60. For the second set, our script finds the mean squared velocity at each energy in bins of 0.005 meV, on up to eight randomly shifted k-meshes.", "BoltzTraP2 interpolated the bands from 657 k-points that symmetry leaves distinct, and misses further points near the edges by about 1 meV. The crystal's lattice planes lie up to 10.2 Å apart, so each k-point near a band edge was put on a line of 16 across the zone, at right angles to those planes. As a check, the sums were repeated with lines of half as many, and with a Fourier series that is smoother from one line to the next, each time with other random shifts. That changes the given tables of Seebeck coefficients and conductivities by 2% or less, with a coefficient's size taken as at least 86 μV/K and at most 500.", "The highest power factor is sought among the dopings of 10¹⁷ to 10²¹ per cm³ that give the coefficient the carriers' own sign, and leave the Fermi level within 0.5 eV of the gap. At 600 and 900 K it is still rising at one of those limits."]}, "run_times": {"this_property": ["r²SCAN+SOC single point with band energies, 5 runs (16 atoms, 48 k-points): from 28 s (bands at 50 k-points) to 1.7 min (bands at 172 k-points) on 16 vCPUs, summing to 6.2 min.", "BoltzTraP2, band interpolation and Boltzmann transport, 3 runs (16 atoms, 36 bands): from 55 s (365 irreducible k-points) to 94 s (657 irreducible k-points) on 4 vCPUs (AMD EPYC), summing to 3.7 min.", "BoltzTraP2, band interpolation and search for valleys (16 atoms, 36 bands, 149 irreducible k-points): 3 s on 4 vCPUs (AMD EPYC).", "Together these used 1.9 vCPU-hours."]}}